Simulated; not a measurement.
{"formula": "Sr2BeSi2O7", "space_group": "P-42_1m", "property": "band gap under pressure", "method": {"name": "r²SCAN, from cells of slightly less and more volume with the shape and atoms relaxed, at 0 K", "program": "dft", "known_error": "In our tests of r²SCAN on nine mostly stiff crystals without moments, the gap's dE/d ln V was on average 1.0 eV from the measured one and its dE/dP 7 meV per GPa, though a soft crystal's error per GPa can be many times that."}, "notes": ["The remaining notes are on the crystal's structure and ground state.", "The gap in r²SCAN is typically 20 to 30% too narrow, by our tests."], "values": {"gap_slope_with_pressure_meV_per_GPa": 52.0, "gap_slope_with_log_volume_eV": -5.86, "least_direct_gap_slope_with_log_volume_eV": -6.07, "hydrostatic_bulk_modulus_GPa": 113}, "structure": {"cell": {"a": 7.578, "c": 5.228}, "sites": [["Sr", "4e", 0.1645, 0.6645, 0.4899], ["Be", "2a", 0, 0, 0], ["Si", "4e", 0.3545, 0.8545, 0.0353], ["O", "2c", 0, 0.5, 0.8488], ["O", "4e", 0.3603, 0.8603, 0.7293], ["O", "8f", 0.0827, 0.1694, 0.8319]], "relaxed_in": "r²SCAN", "starting_structure": "a guess, made by putting other elements into another crystal's structure, and relaxing or resizing it with learned potentials"}, "ground_state": {"method": "r²SCAN", "program": "dft", "energy_above_hull_meV_per_atom": 2, "band_gap_eV": 5.71, "magnetic_order": "none"}, "notes_on_the_results": {"notes": ["With 2% less and more volume (steps of 0.02 in ln V), and the shape and atoms relaxed, the pressure changes by +2.35 and −2.15 GPa, which is a bulk modulus of 113 GPa. Each 1% of volume changes a by 0.32% and c by 0.35%.", "The r²SCAN gap changes by +115 meV when squeezed and by −120 meV when stretched, so dE/d ln V is −5.86 eV and dE/dP is 52.0 meV per GPa.", "The least direct gap changes by +119 meV when squeezed and by −124 meV when stretched, so its dE/d ln V is −6.07 eV and its dE/dP is 53.9 meV per GPa."]}, "run_times": {"this_property": ["r²SCAN relaxation in a fixed cell, 5 runs (24 atoms, 175 k-points): from 15 s (3 steps) to 29 s (5 steps) on 16 vCPUs (Intel Xeon), summing to 98 s.", "r²SCAN single point with band energies, 3 runs (24 atoms, 45 k-points, bands at 33 k-points): 10 to 12 s each on 16 vCPUs (Intel Xeon), summing to 33 s.", "Together these used 35 vCPU-minutes."]}}